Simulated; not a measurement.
{"series": "Quadrupole couplings: oxygen vacancies in amorphous In–Ga–Zn oxides in which Zn is 1/6 of the cations", "what_changes": "how much of the rest is Ga, in place of In, and the rate of cooling where the members' names differ in it", "about": "These values are gathered from the members' own records, and the series may have further members that aren't given here. A pair of members is compared in the methods that have both. The methods disagree on it if two put it in opposite orders, each by more than any stated margin, and it's otherwise too close to tell if one is within that margin. Signs are counted likewise. A percentage is null where the mean size is within the margin. Agreement between methods doesn't show that they're right.", "quantities": [{"quantity": "the mean over a film of the size of ¹¹⁵In's C_Q at a metal with a share of the trapped electrons at charge 0, in MHz", "methods_and_checks": ["Plane-wave PAW DFT in VASP 6.6.1, with the potentials In_d, Ga_d_GW, Zn, O and H, at 450 eV, in a periodic amorphous cell of about 72 metal atoms, made self-consistent at the one k-point (¼, ¼, ¼). Each run begins with a rough one in PBEsol, which in a charged cell gives a BRMIX warning, as it starts from neutral atoms. Every run is a single point at a structure that r²SCAN relaxed in our DFT code, in a cell that a learned potential had quenched. A defect's structure is a minimum from a search about one site. It needn't be the lowest there, nor its charge the stable one. The cell has one defect for about 100 O, and a uniform background cancels any charge. Its O are matched to the perfect film's by the least movement, which also names any vacant site, and a distance from the defect is from the nearest of that site and its H. r²SCAN and LAK are meta-GGAs, and HSE06 is a screened hybrid. A quadrupole coupling, as NMR sees it, is C_Q = eQV_zz/h, where V_zz is the largest principal value in size of the electric field gradient at the nucleus, with the atoms at rest and no spin. η is that tensor's asymmetry, from 0 to 1, and near 1 the sign of C_Q means little. Q is 2.85783 for ²H, −25.58 for ¹⁷O, 772 for ¹¹⁵In, 107 for ⁷¹Ga and 122 for ⁶⁷Zn, in mb (Pyykkö, Mol. Phys. 116, 1328, 2018), the last good to 8%. The cores are frozen, so their polarisation is left out. The atoms described are any H, any hydroxyl's O, the nearest metal to any H on metal and, where electrons are trapped, the nearby metal or pair of metals whose spheres gain most s electrons in r²SCAN. Beside an H, those must also match the metals that hold the electrons in our DFT code. If that leaves no O or no metal, the most changed one is added, which is that within 4 Å whose 1s level the defect moves most, up or down. In, Ga and Zn count as bonded to O within 2.65, 2.35 and 2.5 Å, and to H within 2.45, 2.2 and 2.25, and H to O within 1.3. Against PySCF's r²SCAN with all electrons in 11 small molecules, the gradients at In, Ga and Zn were on average 10 to 12% too small with the usual potentials, and 2 to 4% with semicore ones, which free the next s and p shells. With either they were about 4% too small at O, and 3% too large at H. In four cells of amorphous InGaZnO₄, semicore potentials raised In's by 10%, Ga's by 9% and Zn's by 4%. No value here is corrected for that. In five defects' cells with the usual potentials, a cutoff of 600 eV or four k-points moved an element's in r²SCAN by under 1% on average. No larger cell was tried, and no second code has repeated a film. Against seven measured couplings of Zn, Ga and O in crystalline oxides and hydroxides, r²SCAN's median miss was 20%, which misses our bar of 15%, LAK's 20% and HSE06's 18%. r²SCAN's were 20 to 26% too small at three Ga, 43% at the one Zn, and up to 17% too large at three O. With semicore potentials, which we tried afterwards, its median miss was 18%. We found none at In or H, or in a film. Sites with no such form, which can be most of them, give no value. Two sites that lead to one form count once, and a quantity is over those that have it in all its methods. The methods share their atoms, so they can agree on a difference that is only the sample's scatter."], "members": [{"member": "In:Ga:Zn = 5:0:1, cooled at 30 K/ps", "note": "Over 32 values, with a standard error of about 14. In 4, the form relaxes to another structure in HSE06. In 18, the form is shallow in r²SCAN, and may ionise in a larger cell. In 4, the form leaves a lasting rearrangement of the film.", "r²SCAN": 208.0, "LAK": 214.0, "HSE06": 222.0}, {"member": "In:Ga:Zn = 4:1:1, cooled at 10 K/ps", "note": "Over 36 values, with a standard error of about 14. In 2, the form relaxes to another structure in HSE06. In 10, the form is shallow in r²SCAN, and may ionise in a larger cell. In 6, the form leaves a lasting rearrangement of the film.", "r²SCAN": 237.0, "LAK": 240.0, "HSE06": 252.0}, {"member": "In:Ga:Zn = 3:2:1, cooled at 10 K/ps", "note": "Over 28 values, with a standard error of about 15. In 4, the form relaxes to another structure in HSE06. In 5, the form is shallow in r²SCAN, and may ionise in a larger cell. In 1, the form leaves a lasting rearrangement of the film.", "r²SCAN": 216.0, "LAK": 224.0, "HSE06": 231.0}, {"member": "In:Ga:Zn = 2:3:1, cooled at 10 K/ps", "note": "Over 26 values, with a standard error of about 17. In 1, the form is shallow in r²SCAN, and may ionise in a larger cell. In 2, the form leaves a lasting rearrangement of the film.", "r²SCAN": 247.0, "LAK": 254.0, "HSE06": 264.0}, {"member": "In:Ga:Zn = 1:4:1, cooled at 10 K/ps", "note": "Over 10 values, with a standard error of about 41. In 3, the form leaves a lasting rearrangement of the film. In 1, the form is shallow in r²SCAN, and may ionise in a larger cell.", "r²SCAN": 263.0, "LAK": 268.0, "HSE06": 279.0}], "agreement": {"margin": 58.0, "all methods": {"on_each_member's_sign": {"agree": 5, "disagree": 0}, "on_each_pair's_order": {"agree": 0, "disagree": 0}}, "LAK against r²SCAN": {"on_each_member's_sign": {"agree": 5, "disagree": 0}, "on_each_pair's_order": {"agree": 0, "disagree": 0}, "mean_difference": 5.8, "mean_absolute_difference_as_percent_of_the_mean_size": 2.5, "mean_absolute_difference_in_changes_between_members_as_percent_of_their_mean_size": null}, "HSE06 against r²SCAN": {"on_each_member's_sign": {"agree": 5, "disagree": 0}, "on_each_pair's_order": {"agree": 0, "disagree": 0}, "mean_difference": 15.4, "mean_absolute_difference_as_percent_of_the_mean_size": 6.6, "mean_absolute_difference_in_changes_between_members_as_percent_of_their_mean_size": null}}}, {"quantity": "the mean over a film of the size of ¹¹⁵In's C_Q at the most changed metal within 4 Å at charge +2, in MHz", "methods_and_checks": ["Plane-wave PAW DFT in VASP 6.6.1, with the potentials In_d, Ga_d_GW, Zn, O and H, at 450 eV, in a periodic amorphous cell of about 72 metal atoms, made self-consistent at the one k-point (¼, ¼, ¼). Each run begins with a rough one in PBEsol, which in a charged cell gives a BRMIX warning, as it starts from neutral atoms. Every run is a single point at a structure that r²SCAN relaxed in our DFT code, in a cell that a learned potential had quenched. A defect's structure is a minimum from a search about one site. It needn't be the lowest there, nor its charge the stable one. The cell has one defect for about 100 O, and a uniform background cancels any charge. Its O are matched to the perfect film's by the least movement, which also names any vacant site, and a distance from the defect is from the nearest of that site and its H. r²SCAN and LAK are meta-GGAs, and HSE06 is a screened hybrid. A quadrupole coupling, as NMR sees it, is C_Q = eQV_zz/h, where V_zz is the largest principal value in size of the electric field gradient at the nucleus, with the atoms at rest and no spin. η is that tensor's asymmetry, from 0 to 1, and near 1 the sign of C_Q means little. Q is 2.85783 for ²H, −25.58 for ¹⁷O, 772 for ¹¹⁵In, 107 for ⁷¹Ga and 122 for ⁶⁷Zn, in mb (Pyykkö, Mol. Phys. 116, 1328, 2018), the last good to 8%. The cores are frozen, so their polarisation is left out. The atoms described are any H, any hydroxyl's O, the nearest metal to any H on metal and, where electrons are trapped, the nearby metal or pair of metals whose spheres gain most s electrons in r²SCAN. Beside an H, those must also match the metals that hold the electrons in our DFT code. If that leaves no O or no metal, the most changed one is added, which is that within 4 Å whose 1s level the defect moves most, up or down. In, Ga and Zn count as bonded to O within 2.65, 2.35 and 2.5 Å, and to H within 2.45, 2.2 and 2.25, and H to O within 1.3. Against PySCF's r²SCAN with all electrons in 11 small molecules, the gradients at In, Ga and Zn were on average 10 to 12% too small with the usual potentials, and 2 to 4% with semicore ones, which free the next s and p shells. With either they were about 4% too small at O, and 3% too large at H. In four cells of amorphous InGaZnO₄, semicore potentials raised In's by 10%, Ga's by 9% and Zn's by 4%. No value here is corrected for that. In five defects' cells with the usual potentials, a cutoff of 600 eV or four k-points moved an element's in r²SCAN by under 1% on average. No larger cell was tried, and no second code has repeated a film. Against seven measured couplings of Zn, Ga and O in crystalline oxides and hydroxides, r²SCAN's median miss was 20%, which misses our bar of 15%, LAK's 20% and HSE06's 18%. r²SCAN's were 20 to 26% too small at three Ga, 43% at the one Zn, and up to 17% too large at three O. With semicore potentials, which we tried afterwards, its median miss was 18%. We found none at In or H, or in a film. Sites with no such form, which can be most of them, give no value. Two sites that lead to one form count once, and a quantity is over those that have it in all its methods. The methods share their atoms, so they can agree on a difference that is only the sample's scatter."], "members": [{"member": "In:Ga:Zn = 5:0:1, cooled at 30 K/ps", "note": "Over 28 values, with a standard error of about 18. In 7, the form lies over another that a wider search found at its site. In 6, the form leaves a lasting rearrangement of the film. In 1, the form relaxes to another structure in HSE06.", "r²SCAN": 257.0, "LAK": 254.0, "HSE06": 273.0}, {"member": "In:Ga:Zn = 4:1:1, cooled at 10 K/ps", "note": "Over 22 values, with a standard error of about 17. In 12, the form leaves a lasting rearrangement of the film. In 3, the form lies over another that a wider search found at its site.", "r²SCAN": 241.0, "LAK": 238.0, "HSE06": 256.0}, {"member": "In:Ga:Zn = 3:2:1, cooled at 10 K/ps", "note": "Over 18 values, with a standard error of about 12. In 3, the form lies over another that a wider search found at its site. In 2, the form leaves a lasting rearrangement of the film. In 1, the form relaxes to another structure in HSE06.", "r²SCAN": 260.0, "LAK": 257.0, "HSE06": 277.0}, {"member": "In:Ga:Zn = 2:3:1, cooled at 10 K/ps", "note": "Over 14 values, with a standard error of about 32. In 5, the form leaves a lasting rearrangement of the film. In 4, the form lies over another that a wider search found at its site."}, {"member": "In:Ga:Zn = 1:4:1, cooled at 10 K/ps", "note": "Over 5 values, with a standard error of about 31. In 1, the form leaves a lasting rearrangement of the film.", "r²SCAN": 284.0, "LAK": 280.0, "HSE06": 301.0}]}, {"quantity": "the mean over a film of the size of ¹⁷O's C_Q at the most changed O within 4 Å at charge +2, in MHz", "methods_and_checks": ["Plane-wave PAW DFT in VASP 6.6.1, with the potentials In_d, Ga_d_GW, Zn, O and H, at 450 eV, in a periodic amorphous cell of about 72 metal atoms, made self-consistent at the one k-point (¼, ¼, ¼). Each run begins with a rough one in PBEsol, which in a charged cell gives a BRMIX warning, as it starts from neutral atoms. Every run is a single point at a structure that r²SCAN relaxed in our DFT code, in a cell that a learned potential had quenched. A defect's structure is a minimum from a search about one site. It needn't be the lowest there, nor its charge the stable one. The cell has one defect for about 100 O, and a uniform background cancels any charge. Its O are matched to the perfect film's by the least movement, which also names any vacant site, and a distance from the defect is from the nearest of that site and its H. r²SCAN and LAK are meta-GGAs, and HSE06 is a screened hybrid. A quadrupole coupling, as NMR sees it, is C_Q = eQV_zz/h, where V_zz is the largest principal value in size of the electric field gradient at the nucleus, with the atoms at rest and no spin. η is that tensor's asymmetry, from 0 to 1, and near 1 the sign of C_Q means little. Q is 2.85783 for ²H, −25.58 for ¹⁷O, 772 for ¹¹⁵In, 107 for ⁷¹Ga and 122 for ⁶⁷Zn, in mb (Pyykkö, Mol. Phys. 116, 1328, 2018), the last good to 8%. The cores are frozen, so their polarisation is left out. The atoms described are any H, any hydroxyl's O, the nearest metal to any H on metal and, where electrons are trapped, the nearby metal or pair of metals whose spheres gain most s electrons in r²SCAN. Beside an H, those must also match the metals that hold the electrons in our DFT code. If that leaves no O or no metal, the most changed one is added, which is that within 4 Å whose 1s level the defect moves most, up or down. In, Ga and Zn count as bonded to O within 2.65, 2.35 and 2.5 Å, and to H within 2.45, 2.2 and 2.25, and H to O within 1.3. Against PySCF's r²SCAN with all electrons in 11 small molecules, the gradients at In, Ga and Zn were on average 10 to 12% too small with the usual potentials, and 2 to 4% with semicore ones, which free the next s and p shells. With either they were about 4% too small at O, and 3% too large at H. In four cells of amorphous InGaZnO₄, semicore potentials raised In's by 10%, Ga's by 9% and Zn's by 4%. No value here is corrected for that. In five defects' cells with the usual potentials, a cutoff of 600 eV or four k-points moved an element's in r²SCAN by under 1% on average. No larger cell was tried, and no second code has repeated a film. Against seven measured couplings of Zn, Ga and O in crystalline oxides and hydroxides, r²SCAN's median miss was 20%, which misses our bar of 15%, LAK's 20% and HSE06's 18%. r²SCAN's were 20 to 26% too small at three Ga, 43% at the one Zn, and up to 17% too large at three O. With semicore potentials, which we tried afterwards, its median miss was 18%. We found none at In or H, or in a film. Sites with no such form, which can be most of them, give no value. Two sites that lead to one form count once, and a quantity is over those that have it in all its methods. The methods share their atoms, so they can agree on a difference that is only the sample's scatter."], "members": [{"member": "In:Ga:Zn = 5:0:1, cooled at 30 K/ps", "note": "Over 34 values, with a standard error of about 0.23. In 8, the form lies over another that a wider search found at its site. In 7, the form leaves a lasting rearrangement of the film. In 1, the form relaxes to another structure in HSE06.", "r²SCAN": 3.2, "LAK": 3.01, "HSE06": 3.37}, {"member": "In:Ga:Zn = 4:1:1, cooled at 10 K/ps", "note": "Over 31 values, with a standard error of about 0.27. In 14, the form leaves a lasting rearrangement of the film. In 5, the form lies over another that a wider search found at its site.", "r²SCAN": 3.68, "LAK": 3.44, "HSE06": 3.86}, {"member": "In:Ga:Zn = 3:2:1, cooled at 10 K/ps", "note": "Over 36 values, with a standard error of about 0.22. In 7, the form lies over another that a wider search found at its site. In 11, the form leaves a lasting rearrangement of the film. In 1, the form relaxes to another structure in HSE06.", "r²SCAN": 3.92, "LAK": 3.69, "HSE06": 4.09}, {"member": "In:Ga:Zn = 2:3:1, cooled at 10 K/ps", "note": "Over 36 values, with a standard error of about 0.23. In 15, the form leaves a lasting rearrangement of the film. In 6, the form lies over another that a wider search found at its site.", "r²SCAN": 4.13, "LAK": 3.89, "HSE06": 4.29}, {"member": "In:Ga:Zn = 1:4:1, cooled at 10 K/ps", "note": "Over 34 values, with a standard error of about 0.22. In 18, the form leaves a lasting rearrangement of the film. In 3, the form lies over another that a wider search found at its site.", "r²SCAN": 4.8, "LAK": 4.52, "HSE06": 4.96}, {"member": "In:Ga:Zn = 0:5:1, cooled at 10 K/ps", "note": "Over 35 values, with a standard error of about 0.23. In 16, the form leaves a lasting rearrangement of the film. In 9, the form lies over another that a wider search found at its site.", "r²SCAN": 5.36, "LAK": 5.05, "HSE06": 5.53}], "agreement": {"margin": 0.38, "all methods": {"on_each_member's_sign": {"agree": 6, "disagree": 0}, "on_each_pair's_order": {"agree": 13, "disagree": 0, "too_close_to_tell": 2}}, "LAK against r²SCAN": {"on_each_member's_sign": {"agree": 6, "disagree": 0}, "on_each_pair's_order": {"agree": 13, "disagree": 0, "too_close_to_tell": 2}, "mean_difference": -0.248, "mean_absolute_difference_as_percent_of_the_mean_size": 5.9, "mean_absolute_difference_in_changes_between_members_as_percent_of_their_mean_size": 5.2}, "HSE06 against r²SCAN": {"on_each_member's_sign": {"agree": 6, "disagree": 0}, "on_each_pair's_order": {"agree": 13, "disagree": 0, "too_close_to_tell": 2}, "mean_difference": 0.168, "mean_absolute_difference_as_percent_of_the_mean_size": 4.0, "mean_absolute_difference_in_changes_between_members_as_percent_of_their_mean_size": 0.9}}}, {"quantity": "the mean over a film of the size of ¹⁷O's C_Q at the most changed O within 4 Å at charge 0, in MHz", "methods_and_checks": ["Plane-wave PAW DFT in VASP 6.6.1, with the potentials In_d, Ga_d_GW, Zn, O and H, at 450 eV, in a periodic amorphous cell of about 72 metal atoms, made self-consistent at the one k-point (¼, ¼, ¼). Each run begins with a rough one in PBEsol, which in a charged cell gives a BRMIX warning, as it starts from neutral atoms. Every run is a single point at a structure that r²SCAN relaxed in our DFT code, in a cell that a learned potential had quenched. A defect's structure is a minimum from a search about one site. It needn't be the lowest there, nor its charge the stable one. The cell has one defect for about 100 O, and a uniform background cancels any charge. Its O are matched to the perfect film's by the least movement, which also names any vacant site, and a distance from the defect is from the nearest of that site and its H. r²SCAN and LAK are meta-GGAs, and HSE06 is a screened hybrid. A quadrupole coupling, as NMR sees it, is C_Q = eQV_zz/h, where V_zz is the largest principal value in size of the electric field gradient at the nucleus, with the atoms at rest and no spin. η is that tensor's asymmetry, from 0 to 1, and near 1 the sign of C_Q means little. Q is 2.85783 for ²H, −25.58 for ¹⁷O, 772 for ¹¹⁵In, 107 for ⁷¹Ga and 122 for ⁶⁷Zn, in mb (Pyykkö, Mol. Phys. 116, 1328, 2018), the last good to 8%. The cores are frozen, so their polarisation is left out. The atoms described are any H, any hydroxyl's O, the nearest metal to any H on metal and, where electrons are trapped, the nearby metal or pair of metals whose spheres gain most s electrons in r²SCAN. Beside an H, those must also match the metals that hold the electrons in our DFT code. If that leaves no O or no metal, the most changed one is added, which is that within 4 Å whose 1s level the defect moves most, up or down. In, Ga and Zn count as bonded to O within 2.65, 2.35 and 2.5 Å, and to H within 2.45, 2.2 and 2.25, and H to O within 1.3. Against PySCF's r²SCAN with all electrons in 11 small molecules, the gradients at In, Ga and Zn were on average 10 to 12% too small with the usual potentials, and 2 to 4% with semicore ones, which free the next s and p shells. With either they were about 4% too small at O, and 3% too large at H. In four cells of amorphous InGaZnO₄, semicore potentials raised In's by 10%, Ga's by 9% and Zn's by 4%. No value here is corrected for that. In five defects' cells with the usual potentials, a cutoff of 600 eV or four k-points moved an element's in r²SCAN by under 1% on average. No larger cell was tried, and no second code has repeated a film. Against seven measured couplings of Zn, Ga and O in crystalline oxides and hydroxides, r²SCAN's median miss was 20%, which misses our bar of 15%, LAK's 20% and HSE06's 18%. r²SCAN's were 20 to 26% too small at three Ga, 43% at the one Zn, and up to 17% too large at three O. With semicore potentials, which we tried afterwards, its median miss was 18%. We found none at In or H, or in a film. Sites with no such form, which can be most of them, give no value. Two sites that lead to one form count once, and a quantity is over those that have it in all its methods. The methods share their atoms, so they can agree on a difference that is only the sample's scatter."], "members": [{"member": "In:Ga:Zn = 5:0:1, cooled at 30 K/ps", "note": "Over 21 values, with a standard error of about 0.33. In 2, the form relaxes to another structure in HSE06. In 12, the form is shallow in r²SCAN, and may ionise in a larger cell. In 2, the form leaves a lasting rearrangement of the film.", "r²SCAN": 2.98, "LAK": 2.79, "HSE06": 3.14}, {"member": "In:Ga:Zn = 4:1:1, cooled at 10 K/ps", "note": "Over 25 values, with a standard error of about 0.28. In 2, the form relaxes to another structure in HSE06. In 6, the form is shallow in r²SCAN, and may ionise in a larger cell. In 3, the form leaves a lasting rearrangement of the film. In 1, the form lies over another that a wider search found at its site.", "r²SCAN": 3.58, "LAK": 3.34, "HSE06": 3.76}, {"member": "In:Ga:Zn = 3:2:1, cooled at 10 K/ps", "note": "Over 32 values, with a standard error of about 0.21. In 3, the form relaxes to another structure in HSE06. In 5, the form is shallow in r²SCAN, and may ionise in a larger cell. In 2, the form leaves a lasting rearrangement of the film.", "r²SCAN": 4.1, "LAK": 3.86, "HSE06": 4.27}, {"member": "In:Ga:Zn = 2:3:1, cooled at 10 K/ps", "note": "Over 32 values, with a standard error of about 0.20. In 1, the form is shallow in r²SCAN, and may ionise in a larger cell. In 3, the form leaves a lasting rearrangement of the film.", "r²SCAN": 4.05, "LAK": 3.79, "HSE06": 4.23}, {"member": "In:Ga:Zn = 1:4:1, cooled at 10 K/ps", "note": "Over 32 values, with a standard error of about 0.25. In 6, the form leaves a lasting rearrangement of the film. In 1, the form is shallow in r²SCAN, and may ionise in a larger cell.", "r²SCAN": 4.46, "LAK": 4.22, "HSE06": 4.62}, {"member": "In:Ga:Zn = 0:5:1, cooled at 10 K/ps", "note": "Over 32 values, with a standard error of about 0.23. In 5, the form leaves a lasting rearrangement of the film.", "r²SCAN": 4.53, "LAK": 4.26, "HSE06": 4.68}], "agreement": {"margin": 0.46, "all methods": {"on_each_member's_sign": {"agree": 6, "disagree": 0}, "on_each_pair's_order": {"agree": 8, "disagree": 0, "too_close_to_tell": 7}}, "LAK against r²SCAN": {"on_each_member's_sign": {"agree": 6, "disagree": 0}, "on_each_pair's_order": {"agree": 9, "disagree": 0, "too_close_to_tell": 6}, "mean_difference": -0.24, "mean_absolute_difference_as_percent_of_the_mean_size": 6.1, "mean_absolute_difference_in_changes_between_members_as_percent_of_their_mean_size": 4.4}, "HSE06 against r²SCAN": {"on_each_member's_sign": {"agree": 6, "disagree": 0}, "on_each_pair's_order": {"agree": 9, "disagree": 0, "too_close_to_tell": 6}, "mean_difference": 0.167, "mean_absolute_difference_as_percent_of_the_mean_size": 4.2, "mean_absolute_difference_in_changes_between_members_as_percent_of_their_mean_size": 2.1}}}, {"quantity": "the mean over a film of the size of ⁶⁷Zn's C_Q at the most changed metal within 4 Å at charge +2, in MHz", "methods_and_checks": ["Plane-wave PAW DFT in VASP 6.6.1, with the potentials In_d, Ga_d_GW, Zn, O and H, at 450 eV, in a periodic amorphous cell of about 72 metal atoms, made self-consistent at the one k-point (¼, ¼, ¼). Each run begins with a rough one in PBEsol, which in a charged cell gives a BRMIX warning, as it starts from neutral atoms. Every run is a single point at a structure that r²SCAN relaxed in our DFT code, in a cell that a learned potential had quenched. A defect's structure is a minimum from a search about one site. It needn't be the lowest there, nor its charge the stable one. The cell has one defect for about 100 O, and a uniform background cancels any charge. Its O are matched to the perfect film's by the least movement, which also names any vacant site, and a distance from the defect is from the nearest of that site and its H. r²SCAN and LAK are meta-GGAs, and HSE06 is a screened hybrid. A quadrupole coupling, as NMR sees it, is C_Q = eQV_zz/h, where V_zz is the largest principal value in size of the electric field gradient at the nucleus, with the atoms at rest and no spin. η is that tensor's asymmetry, from 0 to 1, and near 1 the sign of C_Q means little. Q is 2.85783 for ²H, −25.58 for ¹⁷O, 772 for ¹¹⁵In, 107 for ⁷¹Ga and 122 for ⁶⁷Zn, in mb (Pyykkö, Mol. Phys. 116, 1328, 2018), the last good to 8%. The cores are frozen, so their polarisation is left out. The atoms described are any H, any hydroxyl's O, the nearest metal to any H on metal and, where electrons are trapped, the nearby metal or pair of metals whose spheres gain most s electrons in r²SCAN. Beside an H, those must also match the metals that hold the electrons in our DFT code. If that leaves no O or no metal, the most changed one is added, which is that within 4 Å whose 1s level the defect moves most, up or down. In, Ga and Zn count as bonded to O within 2.65, 2.35 and 2.5 Å, and to H within 2.45, 2.2 and 2.25, and H to O within 1.3. Against PySCF's r²SCAN with all electrons in 11 small molecules, the gradients at In, Ga and Zn were on average 10 to 12% too small with the usual potentials, and 2 to 4% with semicore ones, which free the next s and p shells. With either they were about 4% too small at O, and 3% too large at H. In four cells of amorphous InGaZnO₄, semicore potentials raised In's by 10%, Ga's by 9% and Zn's by 4%. No value here is corrected for that. In five defects' cells with the usual potentials, a cutoff of 600 eV or four k-points moved an element's in r²SCAN by under 1% on average. No larger cell was tried, and no second code has repeated a film. Against seven measured couplings of Zn, Ga and O in crystalline oxides and hydroxides, r²SCAN's median miss was 20%, which misses our bar of 15%, LAK's 20% and HSE06's 18%. r²SCAN's were 20 to 26% too small at three Ga, 43% at the one Zn, and up to 17% too large at three O. With semicore potentials, which we tried afterwards, its median miss was 18%. We found none at In or H, or in a film. Sites with no such form, which can be most of them, give no value. Two sites that lead to one form count once, and a quantity is over those that have it in all its methods. The methods share their atoms, so they can agree on a difference that is only the sample's scatter."], "members": [{"member": "In:Ga:Zn = 5:0:1, cooled at 30 K/ps", "note": "Over 6 values, with a standard error of about 4.2. In 1, the form lies over another that a wider search found at its site. In 1, the form leaves a lasting rearrangement of the film.", "r²SCAN": 37.0, "LAK": 37.7, "HSE06": 37.6}, {"member": "In:Ga:Zn = 4:1:1, cooled at 10 K/ps", "note": "Over 7 values, with a standard error of about 5.3. In 2, the form lies over another that a wider search found at its site. In 2, the form leaves a lasting rearrangement of the film.", "r²SCAN": 32.5, "LAK": 33.1, "HSE06": 33.2}, {"member": "In:Ga:Zn = 3:2:1, cooled at 10 K/ps", "note": "Over 9 values, with a standard error of about 3.9. In 5, the form leaves a lasting rearrangement of the film. In 2, the form lies over another that a wider search found at its site.", "r²SCAN": 39.6, "LAK": 40.3, "HSE06": 40.1}, {"member": "In:Ga:Zn = 2:3:1, cooled at 10 K/ps", "note": "Over 4 values, with a standard error of about 2.1. In 2, the form leaves a lasting rearrangement of the film.", "r²SCAN": 22.8, "LAK": 23.1, "HSE06": 23.5}, {"member": "In:Ga:Zn = 1:4:1, cooled at 10 K/ps", "note": "Over 8 values, with a standard error of about 5.1. In 6, the form leaves a lasting rearrangement of the film. In 2, the form lies over another that a wider search found at its site.", "r²SCAN": 34.4, "LAK": 35.0, "HSE06": 34.8}, {"member": "In:Ga:Zn = 0:5:1, cooled at 10 K/ps", "note": "Over 7 values, with a standard error of about 5.0. In 4, the form leaves a lasting rearrangement of the film.", "r²SCAN": 29.9, "LAK": 30.4, "HSE06": 30.7}], "agreement": {"margin": 7.5, "all methods": {"on_each_member's_sign": {"agree": 6, "disagree": 0}, "on_each_pair's_order": {"agree": 5, "disagree": 0}}, "LAK against r²SCAN": {"on_each_member's_sign": {"agree": 6, "disagree": 0}, "on_each_pair's_order": {"agree": 5, "disagree": 0}, "mean_difference": 0.567, "mean_absolute_difference_as_percent_of_the_mean_size": 1.7, "mean_absolute_difference_in_changes_between_members_as_percent_of_their_mean_size": null}, "HSE06 against r²SCAN": {"on_each_member's_sign": {"agree": 6, "disagree": 0}, "on_each_pair's_order": {"agree": 5, "disagree": 0}, "mean_difference": 0.617, "mean_absolute_difference_as_percent_of_the_mean_size": 1.9, "mean_absolute_difference_in_changes_between_members_as_percent_of_their_mean_size": null}}}, {"quantity": "the mean over a film of the size of ⁷¹Ga's C_Q at a metal with a share of the trapped electrons at charge 0, in MHz", "methods_and_checks": ["Plane-wave PAW DFT in VASP 6.6.1, with the potentials In_d, Ga_d_GW, Zn, O and H, at 450 eV, in a periodic amorphous cell of about 72 metal atoms, made self-consistent at the one k-point (¼, ¼, ¼). Each run begins with a rough one in PBEsol, which in a charged cell gives a BRMIX warning, as it starts from neutral atoms. Every run is a single point at a structure that r²SCAN relaxed in our DFT code, in a cell that a learned potential had quenched. A defect's structure is a minimum from a search about one site. It needn't be the lowest there, nor its charge the stable one. The cell has one defect for about 100 O, and a uniform background cancels any charge. Its O are matched to the perfect film's by the least movement, which also names any vacant site, and a distance from the defect is from the nearest of that site and its H. r²SCAN and LAK are meta-GGAs, and HSE06 is a screened hybrid. A quadrupole coupling, as NMR sees it, is C_Q = eQV_zz/h, where V_zz is the largest principal value in size of the electric field gradient at the nucleus, with the atoms at rest and no spin. η is that tensor's asymmetry, from 0 to 1, and near 1 the sign of C_Q means little. Q is 2.85783 for ²H, −25.58 for ¹⁷O, 772 for ¹¹⁵In, 107 for ⁷¹Ga and 122 for ⁶⁷Zn, in mb (Pyykkö, Mol. Phys. 116, 1328, 2018), the last good to 8%. The cores are frozen, so their polarisation is left out. The atoms described are any H, any hydroxyl's O, the nearest metal to any H on metal and, where electrons are trapped, the nearby metal or pair of metals whose spheres gain most s electrons in r²SCAN. Beside an H, those must also match the metals that hold the electrons in our DFT code. If that leaves no O or no metal, the most changed one is added, which is that within 4 Å whose 1s level the defect moves most, up or down. In, Ga and Zn count as bonded to O within 2.65, 2.35 and 2.5 Å, and to H within 2.45, 2.2 and 2.25, and H to O within 1.3. Against PySCF's r²SCAN with all electrons in 11 small molecules, the gradients at In, Ga and Zn were on average 10 to 12% too small with the usual potentials, and 2 to 4% with semicore ones, which free the next s and p shells. With either they were about 4% too small at O, and 3% too large at H. In four cells of amorphous InGaZnO₄, semicore potentials raised In's by 10%, Ga's by 9% and Zn's by 4%. No value here is corrected for that. In five defects' cells with the usual potentials, a cutoff of 600 eV or four k-points moved an element's in r²SCAN by under 1% on average. No larger cell was tried, and no second code has repeated a film. Against seven measured couplings of Zn, Ga and O in crystalline oxides and hydroxides, r²SCAN's median miss was 20%, which misses our bar of 15%, LAK's 20% and HSE06's 18%. r²SCAN's were 20 to 26% too small at three Ga, 43% at the one Zn, and up to 17% too large at three O. With semicore potentials, which we tried afterwards, its median miss was 18%. We found none at In or H, or in a film. Sites with no such form, which can be most of them, give no value. Two sites that lead to one form count once, and a quantity is over those that have it in all its methods. The methods share their atoms, so they can agree on a difference that is only the sample's scatter."], "members": [{"member": "In:Ga:Zn = 4:1:1, cooled at 10 K/ps", "note": "Over 8 values, with a standard error of about 1.5. In 1, the form relaxes to another structure in HSE06. In 1, the form lies over another that a wider search found at its site.", "r²SCAN": 16.3, "LAK": 16.8, "HSE06": 17.0}, {"member": "In:Ga:Zn = 3:2:1, cooled at 10 K/ps", "note": "Over 19 values, with a standard error of about 1.0. In 2, the form relaxes to another structure in HSE06. In 2, the form leaves a lasting rearrangement of the film.", "r²SCAN": 18.2, "LAK": 19.2, "HSE06": 19.1}, {"member": "In:Ga:Zn = 2:3:1, cooled at 10 K/ps", "note": "Over 32 values, with a standard error of about 1.4. In 4, the form leaves a lasting rearrangement of the film.", "r²SCAN": 18.5, "LAK": 19.5, "HSE06": 19.3}, {"member": "In:Ga:Zn = 1:4:1, cooled at 10 K/ps", "note": "Over 44 values, with a standard error of about 1.0. In 6, the form leaves a lasting rearrangement of the film.", "r²SCAN": 20.9, "LAK": 21.9, "HSE06": 21.8}, {"member": "In:Ga:Zn = 0:5:1, cooled at 10 K/ps", "note": "Over 58 values, with a standard error of about 0.8. In 10, the form leaves a lasting rearrangement of the film.", "r²SCAN": 22.5, "LAK": 23.6, "HSE06": 23.5}], "agreement": {"margin": 2.2, "all methods": {"on_each_member's_sign": {"agree": 5, "disagree": 0}, "on_each_pair's_order": {"agree": 6, "disagree": 0, "too_close_to_tell": 4}}, "LAK against r²SCAN": {"on_each_member's_sign": {"agree": 5, "disagree": 0}, "on_each_pair's_order": {"agree": 6, "disagree": 0, "too_close_to_tell": 4}, "mean_difference": 0.92, "mean_absolute_difference_as_percent_of_the_mean_size": 4.8, "mean_absolute_difference_in_changes_between_members_as_percent_of_their_mean_size": 7.9}, "HSE06 against r²SCAN": {"on_each_member's_sign": {"agree": 5, "disagree": 0}, "on_each_pair's_order": {"agree": 6, "disagree": 0, "too_close_to_tell": 4}, "mean_difference": 0.86, "mean_absolute_difference_as_percent_of_the_mean_size": 4.5, "mean_absolute_difference_in_changes_between_members_as_percent_of_their_mean_size": 4.6}}}, {"quantity": "the mean over a film of the size of ⁶⁷Zn's C_Q at a metal with a share of the trapped electrons at charge 0, in MHz", "methods_and_checks": ["Plane-wave PAW DFT in VASP 6.6.1, with the potentials In_d, Ga_d_GW, Zn, O and H, at 450 eV, in a periodic amorphous cell of about 72 metal atoms, made self-consistent at the one k-point (¼, ¼, ¼). Each run begins with a rough one in PBEsol, which in a charged cell gives a BRMIX warning, as it starts from neutral atoms. Every run is a single point at a structure that r²SCAN relaxed in our DFT code, in a cell that a learned potential had quenched. A defect's structure is a minimum from a search about one site. It needn't be the lowest there, nor its charge the stable one. The cell has one defect for about 100 O, and a uniform background cancels any charge. Its O are matched to the perfect film's by the least movement, which also names any vacant site, and a distance from the defect is from the nearest of that site and its H. r²SCAN and LAK are meta-GGAs, and HSE06 is a screened hybrid. A quadrupole coupling, as NMR sees it, is C_Q = eQV_zz/h, where V_zz is the largest principal value in size of the electric field gradient at the nucleus, with the atoms at rest and no spin. η is that tensor's asymmetry, from 0 to 1, and near 1 the sign of C_Q means little. Q is 2.85783 for ²H, −25.58 for ¹⁷O, 772 for ¹¹⁵In, 107 for ⁷¹Ga and 122 for ⁶⁷Zn, in mb (Pyykkö, Mol. Phys. 116, 1328, 2018), the last good to 8%. The cores are frozen, so their polarisation is left out. The atoms described are any H, any hydroxyl's O, the nearest metal to any H on metal and, where electrons are trapped, the nearby metal or pair of metals whose spheres gain most s electrons in r²SCAN. Beside an H, those must also match the metals that hold the electrons in our DFT code. If that leaves no O or no metal, the most changed one is added, which is that within 4 Å whose 1s level the defect moves most, up or down. In, Ga and Zn count as bonded to O within 2.65, 2.35 and 2.5 Å, and to H within 2.45, 2.2 and 2.25, and H to O within 1.3. Against PySCF's r²SCAN with all electrons in 11 small molecules, the gradients at In, Ga and Zn were on average 10 to 12% too small with the usual potentials, and 2 to 4% with semicore ones, which free the next s and p shells. With either they were about 4% too small at O, and 3% too large at H. In four cells of amorphous InGaZnO₄, semicore potentials raised In's by 10%, Ga's by 9% and Zn's by 4%. No value here is corrected for that. In five defects' cells with the usual potentials, a cutoff of 600 eV or four k-points moved an element's in r²SCAN by under 1% on average. No larger cell was tried, and no second code has repeated a film. Against seven measured couplings of Zn, Ga and O in crystalline oxides and hydroxides, r²SCAN's median miss was 20%, which misses our bar of 15%, LAK's 20% and HSE06's 18%. r²SCAN's were 20 to 26% too small at three Ga, 43% at the one Zn, and up to 17% too large at three O. With semicore potentials, which we tried afterwards, its median miss was 18%. We found none at In or H, or in a film. Sites with no such form, which can be most of them, give no value. Two sites that lead to one form count once, and a quantity is over those that have it in all its methods. The methods share their atoms, so they can agree on a difference that is only the sample's scatter."], "members": [{"member": "In:Ga:Zn = 3:2:1, cooled at 10 K/ps", "note": "Over 5 values, with a standard error of about 2.8.", "r²SCAN": 20.4, "LAK": 21.3, "HSE06": 21.4}, {"member": "In:Ga:Zn = 1:4:1, cooled at 10 K/ps", "note": "Over 4 values, with a standard error of about 7.2. In 1, the form leaves a lasting rearrangement of the film.", "r²SCAN": 26.3, "LAK": 26.9, "HSE06": 27.2}], "agreement": {"margin": 10.3, "all methods": {"on_each_member's_sign": {"agree": 2, "disagree": 0}, "on_each_pair's_order": {"agree": 0, "disagree": 0, "too_close_to_tell": 1}}, "LAK against r²SCAN": {"on_each_member's_sign": {"agree": 2, "disagree": 0}, "on_each_pair's_order": {"agree": 0, "disagree": 0, "too_close_to_tell": 1}, "mean_difference": 0.75, "mean_absolute_difference_as_percent_of_the_mean_size": 3.2, "mean_absolute_difference_in_changes_between_members_as_percent_of_their_mean_size": null}, "HSE06 against r²SCAN": {"on_each_member's_sign": {"agree": 2, "disagree": 0}, "on_each_pair's_order": {"agree": 0, "disagree": 0, "too_close_to_tell": 1}, "mean_difference": 0.95, "mean_absolute_difference_as_percent_of_the_mean_size": 4.1, "mean_absolute_difference_in_changes_between_members_as_percent_of_their_mean_size": null}}}, {"quantity": "the mean over a film of the size of ⁷¹Ga's C_Q at the most changed metal within 4 Å at charge +2, in MHz", "methods_and_checks": ["Plane-wave PAW DFT in VASP 6.6.1, with the potentials In_d, Ga_d_GW, Zn, O and H, at 450 eV, in a periodic amorphous cell of about 72 metal atoms, made self-consistent at the one k-point (¼, ¼, ¼). Each run begins with a rough one in PBEsol, which in a charged cell gives a BRMIX warning, as it starts from neutral atoms. Every run is a single point at a structure that r²SCAN relaxed in our DFT code, in a cell that a learned potential had quenched. A defect's structure is a minimum from a search about one site. It needn't be the lowest there, nor its charge the stable one. The cell has one defect for about 100 O, and a uniform background cancels any charge. Its O are matched to the perfect film's by the least movement, which also names any vacant site, and a distance from the defect is from the nearest of that site and its H. r²SCAN and LAK are meta-GGAs, and HSE06 is a screened hybrid. A quadrupole coupling, as NMR sees it, is C_Q = eQV_zz/h, where V_zz is the largest principal value in size of the electric field gradient at the nucleus, with the atoms at rest and no spin. η is that tensor's asymmetry, from 0 to 1, and near 1 the sign of C_Q means little. Q is 2.85783 for ²H, −25.58 for ¹⁷O, 772 for ¹¹⁵In, 107 for ⁷¹Ga and 122 for ⁶⁷Zn, in mb (Pyykkö, Mol. Phys. 116, 1328, 2018), the last good to 8%. The cores are frozen, so their polarisation is left out. The atoms described are any H, any hydroxyl's O, the nearest metal to any H on metal and, where electrons are trapped, the nearby metal or pair of metals whose spheres gain most s electrons in r²SCAN. Beside an H, those must also match the metals that hold the electrons in our DFT code. If that leaves no O or no metal, the most changed one is added, which is that within 4 Å whose 1s level the defect moves most, up or down. In, Ga and Zn count as bonded to O within 2.65, 2.35 and 2.5 Å, and to H within 2.45, 2.2 and 2.25, and H to O within 1.3. Against PySCF's r²SCAN with all electrons in 11 small molecules, the gradients at In, Ga and Zn were on average 10 to 12% too small with the usual potentials, and 2 to 4% with semicore ones, which free the next s and p shells. With either they were about 4% too small at O, and 3% too large at H. In four cells of amorphous InGaZnO₄, semicore potentials raised In's by 10%, Ga's by 9% and Zn's by 4%. No value here is corrected for that. In five defects' cells with the usual potentials, a cutoff of 600 eV or four k-points moved an element's in r²SCAN by under 1% on average. No larger cell was tried, and no second code has repeated a film. Against seven measured couplings of Zn, Ga and O in crystalline oxides and hydroxides, r²SCAN's median miss was 20%, which misses our bar of 15%, LAK's 20% and HSE06's 18%. r²SCAN's were 20 to 26% too small at three Ga, 43% at the one Zn, and up to 17% too large at three O. With semicore potentials, which we tried afterwards, its median miss was 18%. We found none at In or H, or in a film. Sites with no such form, which can be most of them, give no value. Two sites that lead to one form count once, and a quantity is over those that have it in all its methods. The methods share their atoms, so they can agree on a difference that is only the sample's scatter."], "members": [{"member": "In:Ga:Zn = 3:2:1, cooled at 10 K/ps", "note": "Over 9 values, with a standard error of about 3.2. In 4, the form leaves a lasting rearrangement of the film. In 2, the form lies over another that a wider search found at its site.", "r²SCAN": 23.8, "LAK": 23.9, "HSE06": 24.7}, {"member": "In:Ga:Zn = 2:3:1, cooled at 10 K/ps", "note": "Over 18 values, with a standard error of about 3.7. In 8, the form leaves a lasting rearrangement of the film. In 2, the form lies over another that a wider search found at its site.", "r²SCAN": 24.2, "LAK": 24.3, "HSE06": 25.1}, {"member": "In:Ga:Zn = 1:4:1, cooled at 10 K/ps", "note": "Over 21 values, with a standard error of about 3.1. In 11, the form leaves a lasting rearrangement of the film. In 1, the form lies over another that a wider search found at its site.", "r²SCAN": 24.7, "LAK": 24.8, "HSE06": 25.6}, {"member": "In:Ga:Zn = 0:5:1, cooled at 10 K/ps", "note": "Over 28 values, with a standard error of about 2.4. In 12, the form leaves a lasting rearrangement of the film. In 9, the form lies over another that a wider search found at its site.", "r²SCAN": 26.5, "LAK": 26.6, "HSE06": 27.5}], "agreement": {"margin": 5.3, "all methods": {"on_each_member's_sign": {"agree": 4, "disagree": 0}, "on_each_pair's_order": {"agree": 0, "disagree": 0, "too_close_to_tell": 6}}, "LAK against r²SCAN": {"on_each_member's_sign": {"agree": 4, "disagree": 0}, "on_each_pair's_order": {"agree": 0, "disagree": 0, "too_close_to_tell": 6}, "mean_difference": 0.1, "mean_absolute_difference_as_percent_of_the_mean_size": 0.4, "mean_absolute_difference_in_changes_between_members_as_percent_of_their_mean_size": null}, "HSE06 against r²SCAN": {"on_each_member's_sign": {"agree": 4, "disagree": 0}, "on_each_pair's_order": {"agree": 0, "disagree": 0, "too_close_to_tell": 6}, "mean_difference": 0.925, "mean_absolute_difference_as_percent_of_the_mean_size": 3.7, "mean_absolute_difference_in_changes_between_members_as_percent_of_their_mean_size": null}}}]}